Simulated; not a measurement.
{"formula": "Ti6PtAu", "space_group": "Pm-3", "property": "orbital make-up of the electronic states", "method": {"name": "r²SCAN, with Löwdin's projections of the states", "program": "our DFT code", "known_error": "In our tests on 61 crystals, our DFT code and VASP agreed within 0.05 eV on a centre and 1 point on a share nine times in ten, but another choice of orbitals often changes a share by 10 to 60% of itself, and typically moves a centre by 0.1 eV, or by 0.3 for an early metal's d and 0.7 for a metal's p."}, "notes": ["Our DFT code projects the states on free atoms' orbitals, made orthogonal by Löwdin's method, and our own script averages over energy, so counts and shares are approximate.", "A shell's centre is the mean energy of the middle 80% of its filled states, over all its element's atoms, and its marks are the means around their 10% and 90% points. Its count includes its share of the bonds, so a formally empty shell has one too.", "Energies are from the Fermi level, and states are counted down to −12 eV, or −17 for Ti 3d. A shell may have gaps between its marks, so its centre is a mean and needn't be a level. Weight in a distant band can pull a mark far out, and the centre too.", "Densities of states are of both spins, and are converged to about 5%, except beside narrow peaks and in dips. Those at the Fermi level are averaged over about 0.1 eV, so beside a steep edge they take in its tail.", "The rest of the states lies in shells that aren't named, such as most elements' outer s, or in no orbital, as between the atoms. Most metals' empty p shells aren't projected on, so their neighbours' counts and shares take in part of that weight.", "These states are calculated without spin–orbit coupling, which would split Au 5d and Pt 5d."], "caution": "The crystal's structure or ground state is in some doubt; see the notes after the results.", "values": {"filled_shells": {"Ti 3d": {"electrons_per_atom": 3.0, "centre_eV": -1.27, "lower_mark_eV": -4.4, "upper_mark_eV": -0.3}, "Pt 5d": {"electrons_per_atom": 8.8, "centre_eV": -4.12, "lower_mark_eV": -4.4, "upper_mark_eV": -2.9}, "Au 5d": {"electrons_per_atom": 9.4, "centre_eV": -5.64, "lower_mark_eV": -5.9, "upper_mark_eV": -4.9}}, "states_at_the_fermi_level_per_eV_per_atom": 0.74, "mean_states_per_eV_per_atom_in_ranges_from_the_fermi_level": {"−1.5 to 0 eV": 1.35, "−0.3 to 0 eV": 0.85, "0 to 0.3 eV": 0.84, "0 to 1.5 eV": 1.08}, "shares_at_the_fermi_level_percent": {"Ti 3d": 84, "Pt 5d": 2, "Au 5d": 2, "the rest": 12}, "states_at_the_fermi_level_per_eV_per_atom_of_its_element": {"Ti 3d": 0.83, "Pt 5d": 0.15, "Au 5d": 0.093}}, "structure": {"cell": {"a": 5.059}, "sites": [["Ti", "6f", 0.2442, 0, 0.5], ["Pt", "1a", 0, 0, 0], ["Au", "1b", 0.5, 0.5, 0.5]], "relaxed_in": "r²SCAN", "starting_structure": "a calculated one from the Materials Project"}, "ground_state": {"method": "r²SCAN", "program": "our DFT code", "energy_above_hull_meV_per_atom": 2, "magnetic_order": "antiferromagnetic"}, "notes_on_the_results": {"notes": ["Within 1.5 eV of the Fermi level the density of states, per eV and atom and averaged over about 0.1 eV, is highest (2.00) at −0.75 eV. It stays above half of that from −1.33 to −0.23 eV. Within 1.5 eV of the Fermi level it is lowest (0.57) at the lower end of that range.", "The remaining notes are on the crystal's structure and ground state.", "DFT often gives a metal weak moments that the real one lacks, so this one's may not be real."]}, "run_times": {"this_property": ["Our DFT code, r²SCAN single point with density of states (16 atoms, 6×6×6 k-mesh, 11×11×11 k-mesh for the density of states, spin-polarised): 70 s on 16 vCPUs (AMD EPYC)."]}}